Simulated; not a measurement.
{"formula": "BaSrNiZn", "space_group": "R3m", "property": "one free layer's structure and bands, and the energy to peel it off the crystal", "method": {"name": "r²SCAN+rVV10", "program": "dft", "known_error": "In our tests its exfoliation energies lay within the wide scatter of measurements for three crystals and 35% under the one measurement for a fourth, and of gapless layers only graphene has been compared, whose work function it put 0.3 eV too low."}, "notes": ["Those differ slightly, which adds to the error of any difference between the runs, and can by itself fail a check.", "The layer is polar, so its work functions are for its lower face and then its upper one, by the heights in its structure.", "The layer's values leave out spin–orbit coupling.", "The layer was relaxed with about 14 Å of vacuum between its images, keeping its symmetry, and wasn't tested for distortions or unstable vibrations. Its cell is converged to about 0.3% by its stress, with any steps made between relaxations in fixed cells.", "The space group and the ground state are the bulk crystal's, as are the sizes of the errors in the later notes, though their warnings about the method hold for the layer too."], "caution": "Some of these results are doubtful; see the notes after them.", "structure": {"free_layer": {"layer_group_in_its_standard_setting": "p3m1", "cell": {"a": 4.308, "b": 4.308, "gamma": 120.0}, "columns": ["element", "x", "y", "height_Å"], "atoms": [["Ba", 0.0, 0.0, -2.043], ["Sr", 0.0, 0.0, 2.043], ["Ni", 0.3333, 0.6667, 0.086], ["Zn", 0.6667, 0.3333, 0.098]], "relaxed_in": "r²SCAN+rVV10"}, "bulk_crystal": {"cell": {"a": 4.295, "c": 24.539}, "sites": [["Ba", "3a", 0, 0, 0], ["Sr", "3a", 0, 0, 0.17], ["Ni", "3a", 0, 0, 0.4205], ["Zn", "3a", 0, 0, 0.7554]], "relaxed_in": "r²SCAN+rVV10", "starting_structure": "a calculated one from the Alexandria database"}}, "values": {"exfoliation_energy_meV_per_Å2": 41.4, "exfoliation_energy_meV_per_atom": 165, "layer_band_gap_eV": 0.0, "layer_states_at_fermi_level_per_eV_per_atom": 0.86, "layer_work_function_eV": [2.78, 2.88], "layer_step_in_vacuum_level_eV": 0.11, "layer_magnetic_order": "none", "layer_thickness_between_outermost_nuclei_Å": 4.09, "layer_strain_when_freed_percent": 0.3, "layer_spacing_in_the_crystal_Å": 8.18, "shortest_contact_between_layers_Å": 4.71}, "ground_state": {"method": "r²SCAN+rVV10", "program": "dft", "energy_above_hull_meV_per_atom": 35, "magnetic_order": "none"}, "notes_on_the_results": {"notes": ["The shortest contact between the crystal's layers is Ba–Sr, which may be partly a chemical bond, unlike those in the van der Waals crystals of our tests."]}, "run_times": {"this_property": ["r²SCAN+rVV10 single point, 3 runs (4 atoms, 1,352 k-points): 35 to 80 s each on 4 vCPUs (AMD EPYC), summing to 2.5 min.", "r²SCAN+rVV10 single point (4 atoms, 1,352 k-points): 28 s on 16 vCPUs (AMD EPYC).", "r²SCAN+rVV10 single point, 4 runs (4 atoms, 169 k-points, cell with vacuum): from 16 s to 6.4 min (spin-polarised) on 4 vCPUs (AMD EPYC), summing to 9.0 min.", "r²SCAN+rVV10 relaxation in a fixed cell (4 atoms, 169 k-points, spin-polarised, cell with vacuum, 4 steps): 1.8 min on 16 vCPUs (AMD EPYC).", "r²SCAN+rVV10 relaxation in a fixed cell, 2 runs (4 atoms, 169 k-points, cell with vacuum, 3 steps): 38 s each on 4 vCPUs (AMD EPYC).", "r²SCAN+rVV10 single point with band energies (4 atoms, 169 k-points, bands at 111 k-points, cell with vacuum): 19 s on 16 vCPUs (AMD EPYC).", "Together these used 92 vCPU-minutes."]}}